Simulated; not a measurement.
{"formula": "AgCuHgSiSe4", "space_group": "I-4", "property": "surface energy and band edges", "of": {"face": "(0 0 1)", "terminations": ["Ag (out of AgCu), with 2 Se at 1.40 Å beneath it as cut", "Cu (out of AgCu), with 2 Se at 1.40 Å beneath it as cut"]}, "method": {"name": "r²SCAN on a slab, with HSE06 for the band edges that are marked so", "program": "dft", "known_error": "In our tests on ten faces, ionisation energies were on average 0.4 eV off in HSE06 and 0.8 in r²SCAN, and up to 1.1 and 1.7 too low (MgO), and seven faces' affinities 0.3 and 0.4 eV off on average, and up to 0.9 and 1.2; the surface energy is untested."}, "notes": ["The cut shares one plane's atoms unevenly between the two sides, and a face that ends in a whole plane can have very different values.", "The cut breaks 5.8 Ag–Se (2.63 Å) and 5.8 Cu–Se (2.41 Å) bonds per nm², for the two new faces together.", "The slab's two sides differ, so its energy and stress are their means, and any pair of numbers is in the order of the terminations.", "The slab is bare and stoichiometric. A learned potential (PET-OMat) chose its cut and starting positions, from which r²SCAN relaxed it, with its middle held. A reconstruction may have been missed.", "The values leave out spin–orbit coupling.", "The remaining notes are on the crystal's structure and ground state.", "r²SCAN puts Cu's and Ag's filled d levels too high, so such a compound's gap is typically 0.6 to 1.1 eV too narrow, and can close."], "caution": "Some of these results are doubtful; see the notes after them.", "structure": {"cell": {"a": 5.864, "c": 11.209}, "sites": [["Ag", "2a", 0, 0, 0], ["Cu", "2b", 0, 0, 0.5], ["Hg", "2c", 0, 0.5, 0.25], ["Si", "2d", 0, 0.5, 0.75], ["Se", "8g", 0.2034, 0.2641, 0.6251]], "relaxed_in": "r²SCAN", "starting_structure": "a calculated one from the Open Quantum Materials Database", "slab": {"atoms": 32, "thickness_A": 22.4, "surface_cell": {"a": 5.86, "b": 5.86, "gamma": 90.0}}}, "values": {"mean_surface_energy_J_per_m2": 0.26, "ionisation_energy_eV": [4.84, 5.01], "electron_affinity_eV": [4.67, 4.84], "ionisation_energy_hse06_eV": [5.29, 5.48], "electron_affinity_hse06_eV": [4.44, 4.63], "mean_tensile_surface_stress_averaged_over_directions_N_per_m": 0.3, "outer_atoms_move_out_from_slab_middle_A": [{"Ag": -1.07}, {"Cu": -1.27}]}, "ground_state": {"method": "r²SCAN", "program": "dft", "energy_above_hull_meV_per_atom": 8, "magnetic_order": "none"}, "notes_on_the_results": {"notes": ["Relaxing moves Cu atoms by up to 1.3 Å, so the values are of a face that has rearranged, and may no longer end as it was cut."]}, "run_times": {"this_property": ["The learned potential PET-OMat, first guess at the structure, which DFT may not use (8 atoms): 8 s on 4 vCPUs (AMD EPYC).", "The learned potential PET-OMat, screening and relaxations of candidate slabs, 3 runs (at most 128 atoms): from 75 s (1 face) to 8.7 min (14 faces) on 16 vCPUs (AMD EPYC), summing to 11 min.", "r²SCAN single point, 21 runs: from 20 s (32 atoms, 6 k-points, cell with vacuum) to 9.7 min (96 atoms, 30 k-points, cell with vacuum) on 16 vCPUs (AMD EPYC), summing to 43 min.", "r²SCAN single point, 4 runs: from 33 s (24 atoms, 9 k-points, cell with vacuum) to 97 s (16 atoms, 110 k-points) on 4 vCPUs (AMD EPYC), summing to 3.5 min.", "r²SCAN relaxation in a fixed cell, 6 runs (cell with vacuum): from 31 s (24 atoms, 16 k-points, 5 steps) to 3.8 min (64 atoms, 12 k-points, 7 steps) on 16 vCPUs (AMD EPYC), summing to 11 min.", "r²SCAN single point with band energies, 3 runs (cell with vacuum): from 89 s (32 atoms, 25 k-points, bands at 38 k-points) to 4.0 min (64 atoms, 15 k-points, bands at 17 k-points) on 16 vCPUs (AMD EPYC), summing to 8.1 min.", "r²SCAN single point with band energies, 2 runs (8 atoms, bands at 1 k-point): 12 s (75 k-points) and 17 s (5×5×5 k-mesh) on 4 vCPUs (AMD EPYC).", "HSE06 single point with band energies, 2 runs (8 atoms, 75 k-points): 36 s (bands at 2 k-points) and 36 s (bands at 3 k-points) on 16 vCPUs (AMD EPYC).", "HSE06 single point, 3 runs: from 44 s (8 atoms, 75 k-points) to 23 min (32 atoms, 6 k-points, cell with vacuum) on 16 vCPUs (AMD EPYC), summing to 31 min.", "HSE06 single point (48 atoms, 6 k-points, cell with vacuum): 34 min on 32 vCPUs (AMD EPYC).", "Together these used 47 vCPU-hours.", "These runs were for 5 cuts of its faces together."]}}